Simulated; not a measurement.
{"molecule": "Co(OMe)2", "what": "The cross section and rate for the ionisation of dimethoxocobalt by electrons, with its polarisability, in the gas", "formula": "C2H6CoO2", "ligands": {"OMe": "methoxo"}, "about": "Each species is calculated as one molecule in vacuum, in its lowest form found. Molecules are chosen to fill series, and some have never been made.", "series": ["The ions of M(OMe)2, in the gas", "The ions of CoX2, in the gas"], "method": {"structure": "The lowest form found of the neutral, a quartet, from starts that the learned potential OrbMol-v2 proposed. It was relaxed in ωB97X-D3(BJ), in PySCF.", "cross_section": "The binary-encounter-Bethe (BEB) model of Kim and Rudd (Phys. Rev. A 50, 3954), a formula with no fitted constant, on the binding and kinetic energies of Hartree–Fock orbitals from PySCF 2.15.1. Those are in def2-TZVP. The level with the largest share (91%) of the orbital that ωB97X-D3(BJ)'s ion lacks is moved to ωB97M-V's vertical ionisation energy, as is any that lies above that, and the others keep Hartree–Fock's energies, which are often too deep. The rates depend strongly on those levels, so they're rougher than the peak. It's the total over all the ions that a collision gives, but leaves out excitation followed by autoionisation. Orbitals of like energies are listed together. Atoms beyond Ne have that basis uncontracted, and SBKJC core potentials, after Huo and Kim (Chem. Phys. Lett. 319, 576). Ionisation from those cores is left out.", "on_G₀W₀'s_levels": "The same sum, on ωB97X-D3(BJ)'s orbitals in that basis, with their binding energies from PySCF's G₀W₀ (density-fitted, by analytic continuation), and with no level moved. Each estimates a band of the photoelectron spectrum, without spin–orbit coupling, though beyond about 20 eV a real band often breaks up into satellites. Levels that DFT puts deeper than 40 eV only keep DFT's energies, and are marked so. A level's make-up is Löwdin's, in the free atoms' orbitals. Each spin has levels of its own, which only roughly stand for the ion's multiplets.", "dipole_and_polarisability": "ωB97M-V without its VV10 term, in PySCF, with all electrons in x2c-TZVPPall and diffuse functions. The polarisability is the electronic part alone, from the dipole in small static fields."}, "checks_against_measurements": ["On 1 measured peak cross section of a transition metal's compound, BEB on Hartree–Fock's levels is off by 0.30 Å² (2.0%), but that is too few to judge. BEB on G₀W₀'s levels is off by 9.7%.", "The rates, and the cross sections away from the peak, aren't checked.", "On 23 measured first photoelectron bands of transition metals' compounds (mostly closed shells), G₀W₀ is off by a mean of 0.25 eV (2.6%) and at most 0.7 eV, which passes the limit of 5% that was set beforehand. Their deeper levels aren't checked.", "On 16 measured polarisabilities (of hydrides, halides, three metallocenes and OsO4), ωB97M-V is off by a mean of 0.31 Å³ (3.6%), which passes the limit of 6% that was set beforehand, as do its trends. It had no case like this one, so this counts as unchecked."], "doubts": ["Some of these results are doubtful; see the notes after them."], "vertical_ionisation_energy_eV": {"ωB97M-V": 8.96, "PBE0-D3(BJ)": 8.51, "r²SCAN-D4": 8.17, "B2GP-PLYP-D3(BJ)": 8.87, "CCSD(T)": 8.9}, "Hartree–Fock_orbitals_[binding_eV,kinetic_eV,electrons]": [[11.1, 66.4, 2], [11.3, 51.5, 2], [11.5, 52.2, 2], [11.7, 52.2, 2], [12.4, 149.6, 1, "moved to the ionisation energy"], [14.4, 116.6, 1], [15.6, 198.6, 1], [15.9, 49.5, 3], [16.2, 44.2, 2], [16.3, 33.5, 2], [16.3, 36.9, 3], [17.9, 79.9, 1], [18.7, 223.5, 1], [19.4, 133.9, 1], [20.0, 225.0, 1], [20.6, 208.7, 2], [24.3, 44.2, 3], [24.7, 52.3, 1], [35.2, 71.0, 4], [77.6, 113.9, 3], [87.8, 116.5, 3], [121.6, 60.2, 1], [130.2, 61.0, 1], [306.3, 436.0, 4], [558.1, 794.4, 4]], "BEB_cross_section_Å²": {"10 eV": 0.027, "12 eV": 0.238, "15 eV": 1.16, "20 eV": 3.25, "30 eV": 6.82, "50 eV": 10.2, "70 eV": 11.3, "100 eV": 11.5, "200 eV": 9.91, "500 eV": 6.28, "1000 eV": 3.95}, "its_peak": {"eV": 91, "Å²": 11.6}, "BEB_rate_coefficient_for_Maxwellian_electrons_m³_per_s": {"kT = 2 eV": {"value": 1.8e-16, "with_the_methods'_highest_and_lowest_ionisation_energies": [1.8e-16, 2.1e-16]}, "kT = 3 eV": {"value": 1.6e-15, "with_the_methods'_highest_and_lowest_ionisation_energies": [1.6e-15, 1.7e-15]}, "kT = 5 eV": {"value": 1.2e-14, "with_the_methods'_highest_and_lowest_ionisation_energies": [1.2e-14, 1.2e-14]}, "kT = 10 eV": {"value": 6.8e-14, "with_the_methods'_highest_and_lowest_ionisation_energies": [6.8e-14, 6.9e-14]}}, "on_G₀W₀'s_levels": {"G₀W₀_levels_[binding_eV,kinetic_eV,electrons,make-up]": [[9.2, 155.6, 1, "66% Co 3d, 25% Co 4s"], [9.6, 92.8, 1, "70% O 2p"], [9.8, 88.2, 1, "64% O 2p"], [10.1, 54.6, 2, "76% O 2p"], [10.7, 54.7, 2, "72% O 2p"], [10.7, 68.8, 1, "57% O 2p"], [10.9, 66.2, 1, "57% O 2p"], [10.9, 212.2, 1, "99% Co 3d"], [11.0, 162.1, 1, "60% Co 3d"], [12.8, 222.0, 1, "100% Co 3d"], [13.8, 224.5, 1, "99% Co 3d"], [13.9, 128.5, 2, "50% Co 3d, 30% C 2p"], [14.9, 50.7, 2, "54% O 2p, 26% C 2p"], [15.3, 32.4, 2, "50% C 2p, 25% H 1s"], [15.3, 36.8, 4, "45% C 2p, 27% O 2p"], [15.4, 101.2, 2, "38% Co 3d, 27% O 2p"], [16.2, 65.8, 1, "45% O 2p, 23% C 2p"], [16.5, 80.7, 1, "39% O 2p, 23% Co 3d"], [21.9, 47.1, 4, "35% C 2s, 30% H 1s"], [30.0, 71.3, 3, "67% O 2s"], [30.4, 71.9, 1, "66% O 2s"], [68.4, 113.8, 3, "99% Co 3p", "DFT's"], [72.6, 115.6, 3, "99% Co 3p", "DFT's"], [106.6, 60.0, 1, "99% Co 3s", "DFT's"], [110.6, 60.6, 1, "99% Co 3s", "DFT's"], [280.5, 435.6, 4, "99% C 1s", "DFT's"], [522.3, 793.9, 4, "100% O 1s", "DFT's"]], "BEB_cross_section_Å²": {"10 eV": 0.0396, "12 eV": 0.626, "15 eV": 1.77, "20 eV": 4.43, "30 eV": 8.39, "50 eV": 12.1, "70 eV": 13.2, "100 eV": 13.4, "200 eV": 11.5, "500 eV": 7.32, "1000 eV": 4.6}, "its_peak": {"eV": 90, "Å²": 13.5}, "BEB_rate_coefficient_for_Maxwellian_electrons_m³_per_s": {"kT = 2 eV": 3.1e-16, "kT = 3 eV": 2.5e-15, "kT = 5 eV": 1.6e-14, "kT = 10 eV": 8.6e-14}, "agreement": "Its first level, at 9.18 eV, is 2% above ωB97M-V's vertical ionisation energy. Its peak is 16% above that on Hartree–Fock's levels, and its rate at kT = 3 eV is 54% above theirs."}, "in_ωB97M-V": {"dipole_moment_D": 0.01, "mean_polarisability_Å³": 9.93}, "atoms_in_ωB97X-D3(BJ)_Å": "Co 0.000 0.000 0.000; C 1.547 -2.554 0.438; O 1.214 -1.224 0.182; H 1.802 -2.690 1.496; H 0.719 -3.232 0.195; H 2.417 -2.847 -0.162; C -1.548 2.558 -0.420; O -1.212 1.225 -0.181; H -2.078 2.978 0.443; H -0.658 3.172 -0.608; H -2.207 2.633 -1.294", "notes_on_the_results": {"doubts": ["In CCSD(T), Co(OMe)2⁺ at the neutral's structure slid away from the electronic state that it started in."]}, "run_times": ["ωB97X-D3(BJ) relaxations of a neutral species, with its vibrations, and its single points in four functionals and with spin–orbit coupling, and its ions at that structure, its Hartree–Fock orbitals and its dipole in small fields, in PySCF (11 atoms): 3,557 s on 4 vCPUs (AMD EPYC).", "ωB97X-D3(BJ) single points of a neutral and its cation, with the neutral's Hartree–Fock orbitals and G0W0 levels, in PySCF (11 atoms): 109 s on 4 vCPUs (AMD EPYC)."]}